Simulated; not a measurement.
{"formula": "Ti2Sn", "space_group": "Pnma", "property": "plasma frequency and Fermi velocity", "method": {"name": "r²SCAN", "program": "The DFT code and BoltzTraP2 26.3.1", "known_error": "In our tests on 28 metals, its plasma frequencies missed the measured ones by 13% in the median and were mostly too high, most of all in the magnets Fe and FeSn, at 1.7 and 2.6 times the measured."}, "notes": ["BoltzTraP2 interpolated the bands from 1080 irreducible k-points. The sums over the Fermi surface are at 300 K, without spin–orbit coupling. The plasma frequency is Drude's, unscreened. All electrons are taken to have one mean free path λ, which isn't calculated. Correlations that make electrons heavier are left out.", "These are the figures of the magnetic order that is given, and can change much with that order.", "The remaining notes are on the crystal's structure and ground state.", "r²SCAN can give a metal moments that are too large, or that the real one lacks, and can choose the wrong order."], "caution": "The crystal's structure or ground state is in some doubt; see the notes after the results.", "values": {"plasma_frequency_eV": 1.24, "rms_fermi_velocity_1e5_m_per_s": 1.49, "resistivity_times_mean_free_path_1e-16_ohm_m2": 52.9, "lowest_plasma_frequency_eV": 1.1, "highest_plasma_frequency_eV": 1.39, "resistivity_times_mean_free_path_along_best_axis_1e-16_ohm_m2": 44.3, "resistivity_times_mean_free_path_along_worst_axis_1e-16_ohm_m2": 66.5}, "structure": {"cell": {"a": 5.614, "b": 4.556, "c": 8.664}, "sites": [["Ti", "4c", 0.1256, 0.25, 0.1968], ["Ti", "4c", 0.1508, 0.25, 0.5325], ["Sn", "4c", 0.1696, 0.25, 0.8644]], "relaxed_in": "r²SCAN", "starting_structure": "a calculated one from the Alexandria database"}, "ground_state": {"method": "r²SCAN", "program": "dft", "energy_above_hull_meV_per_atom": 0, "magnetic_order": "antiferromagnetic", "kind_of_order_is_decided_in_this_method": false}, "notes_on_the_results": {"notes": ["The plasma frequency is 1.39 eV along c, 1.21 along b and 1.10 along a, with a root mean square of 1.24. On their own k-mesh, these sums have 0.49 states per eV and atom at the Fermi level.", "The resistivity times λ is 44.3 × 10⁻¹⁶ Ω m² along c, 52.4 along b and 66.5 along a, with a harmonic mean of 52.9.", "The remaining notes are on the crystal's structure and ground state.", "The magnetic order is undecided, since the lowest states are too close to rank with confidence."]}, "run_times": {"this_property": ["r²SCAN single point with band energies, 8 runs (12 atoms, 384 k-points, spin-polarised): from 40 s (bands at 72 k-points) to 1.7 min (bands at 320 k-points) on 16 vCPUs (AMD EPYC), summing to 9.8 min.", "BoltzTraP2, band interpolation and Boltzmann transport, 4 runs (12 atoms, 14 bands): from 4 s (72 irreducible k-points) to 11 s (1,080 irreducible k-points) on 4 vCPUs (AMD EPYC), summing to 27 s.", "Together these used 2.7 vCPU-hours."]}}